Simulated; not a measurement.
{"series": "Ti(CH3CH(CH2)CH3)CpCl2* + H* → TiCpCl2* + CH3CH(CH3)CH3* (CH3CH(CH2)CH3 is isobutyl, C4H9) (Cp is cyclopentadienyl, C5H5), on the clean faces of conductors", "what_changes": "the face", "about": "These values are gathered from the members' own records, and the series may have further members that aren't given here. A pair of members is compared in the methods that have both. The methods disagree on it if two put it in opposite orders, each by more than any stated margin, and it's otherwise too close to tell if one is within that margin. Signs are counted likewise. A percentage is null where the mean size is within the margin. Agreement between methods doesn't show that they're right.", "quantities": [{"quantity": "the reaction's energy, in eV", "methods_and_checks": ["Plane-wave PAW DFT. rev-vdW-DF2 made the structures and vibrations, from starts that learned potentials proposed, and r²SCAN+rVV10, optB88-vdW and RPBE are single points on those structures. optB88-vdW is close kin to rev-vdW-DF2, so their agreement shows little, and RPBE has no dispersion, so it binds large fragments too weakly. A star marks what is adsorbed. Each fragment is alone in its cell on a clean face, where a film that grows is crowded and rough. Energies are electronic, with no zero-point energy unless they say so. Against 9 binding energies of H, O and small molecules on Ru, Rh and Ir, derived from measurements, the mean absolute error was 0.33 eV (29% of the mean size) in rev-vdW-DF2, 0.49 (43%) in r²SCAN+rVV10, 0.33 (29%) in optB88-vdW and 0.29 (25%) in RPBE. In rev-vdW-DF2, all of them were too strong. RPBE's error is mostly that of NH₃ and two alkanes, which it binds too weakly or not at all. In rev-vdW-DF2, 7 differences between them of over 0.2 eV (0.61 on average) were 25% off, and 100% had the right sign. So rev-vdW-DF2 missed our pass mark (0.2 eV and 25%, with differences under 50% off and 85% right in sign). Trends between faces are barely tested. No measured case had a halogen, a precursor or a large ligand, or was on Mo or a compound. In all 26 whole reactions that were checked against tabulated enthalpies (of metal halides, carbonyls and RuO₄), all four methods put the way from the gaseous precursor to the film too far uphill, by a mean 1.6 to 1.9 eV a molecule (47% to 57% of the mean size). Their spread doesn't show this error, and how it's shared among the steps is unknown."], "members": [{"member": "Al₃Ti(110)", "note": "Ti(CH3CH(CH2)CH3)CpCl2* has a ring that lies on the slab, and holds its Ti by only one carbon, so it's well on the way to splitting. TiCpCl2* has a moment in r²SCAN+rVV10 that differs from rev-vdW-DF2's by over 2 μB, so that energy may include the slab's own magnetism.", "rev-vdW-DF2": -1.37, "r²SCAN+rVV10": -1.61, "optB88-vdW": -1.38, "RPBE": -2.11}, {"member": "γ-TiAl(110)", "note": "TiCpCl2* has a moment, but r²SCAN+rVV10 would make the whole slab a magnet. So that method ran without spin, and its energy includes rev-vdW-DF2's change with spin, of -0.02 eV. TiCpCl2* has a moment in RPBE that differs from rev-vdW-DF2's by over 2 μB, so that energy may include the slab's own magnetism.", "rev-vdW-DF2": -0.86, "r²SCAN+rVV10": -0.85, "optB88-vdW": -0.86, "RPBE": -1.54}], "agreement": {"margin": 0.05, "all methods but RPBE": {"on_each_member's_sign": {"agree": 2, "disagree": 0}, "on_each_pair's_order": {"agree": 1, "disagree": 0}}, "all methods": {"on_each_member's_sign": {"agree": 2, "disagree": 0}, "on_each_pair's_order": {"agree": 1, "disagree": 0}}, "r²SCAN+rVV10 against rev-vdW-DF2": {"on_each_member's_sign": {"agree": 2, "disagree": 0}, "on_each_pair's_order": {"agree": 1, "disagree": 0}, "mean_difference": -0.115, "mean_absolute_difference_as_percent_of_the_mean_size": 11.2, "mean_absolute_difference_in_changes_between_members_as_percent_of_their_mean_size": 49.0}, "optB88-vdW against rev-vdW-DF2": {"on_each_member's_sign": {"agree": 2, "disagree": 0}, "on_each_pair's_order": {"agree": 1, "disagree": 0}, "mean_difference": -0.005, "mean_absolute_difference_as_percent_of_the_mean_size": 0.4, "mean_absolute_difference_in_changes_between_members_as_percent_of_their_mean_size": 2.0}, "RPBE against rev-vdW-DF2": {"on_each_member's_sign": {"agree": 2, "disagree": 0}, "on_each_pair's_order": {"agree": 1, "disagree": 0}, "mean_difference": -0.71, "mean_absolute_difference_as_percent_of_the_mean_size": 63.7, "mean_absolute_difference_in_changes_between_members_as_percent_of_their_mean_size": 11.8}}}, {"quantity": "the barrier, as the rise from the reactants to the highest of them, the top and the products, in eV", "methods_and_checks": ["Plane-wave PAW DFT. rev-vdW-DF2 made the structures and vibrations, from starts that learned potentials proposed, and r²SCAN+rVV10, optB88-vdW and RPBE are single points on those structures. optB88-vdW is close kin to rev-vdW-DF2, so their agreement shows little, and RPBE has no dispersion, so it binds large fragments too weakly. A star marks what is adsorbed. Each fragment is alone in its cell on a clean face, where a film that grows is crowded and rough. Energies are electronic, with no zero-point energy unless they say so. Against 15 barriers of small molecules on Ru, Rh, Ir and NiAl, derived from measurements (three are those of functionals that match molecular beams, one of them RPBE), the mean absolute error was 0.41 eV (46% of the mean size) in rev-vdW-DF2, 0.50 (55%) in r²SCAN+rVV10, 0.35 (39%) in optB88-vdW and 0.16 (18%) in RPBE. On average rev-vdW-DF2 put the 7 from the gas 0.56 eV (77%) too low, the 5 splittings on the surface 0.29 eV (31%) too low and the 3 recombinations 0.28 eV (22%) too high. In rev-vdW-DF2, 29 differences between them of over 0.2 eV (0.87 on average) were 58% off, and 86% had the right sign. So rev-vdW-DF2 missed our pass mark (0.2 eV and 25%, with differences under 50% off and 85% right in sign). RPBE met it. Trends between faces are barely tested. No measured case had a halogen, a precursor or a large ligand, or was on Mo or a silicide. In all 26 whole reactions that were checked against tabulated enthalpies (of metal halides, carbonyls and RuO₄), all four methods put the way from the gaseous precursor to the film too far uphill, by a mean 1.6 to 1.9 eV a molecule (47% to 57% of the mean size). Their spread doesn't show this error, and how it's shared among the steps is unknown."], "members": [{"member": "Al₃Ti(110)", "note": "Ti(CH3CH(CH2)CH3)CpCl2* has a ring that lies on the slab, and holds its Ti by only one carbon, so it's well on the way to splitting. TiCpCl2* has a moment in r²SCAN+rVV10 that differs from rev-vdW-DF2's by over 2 μB, so that energy may include the slab's own magnetism.", "r²SCAN+rVV10": 0.78, "optB88-vdW": 0.7, "RPBE": 0.41}, {"member": "γ-TiAl(110)", "note": "TiCpCl2* has a moment, but r²SCAN+rVV10 would make the whole slab a magnet. So that method ran without spin, and its energy includes rev-vdW-DF2's change with spin, of -0.02 eV. TiCpCl2* has a moment in RPBE that differs from rev-vdW-DF2's by over 2 μB, so that energy may include the slab's own magnetism. ", "rev-vdW-DF2": 1.35, "r²SCAN+rVV10": 1.46, "optB88-vdW": 1.32, "RPBE": 1.17}]}]}